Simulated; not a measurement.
{"formula": "HfCoRhAl", "space_group": "F-43m", "property": "optical response and colour of a metal", "method": {"name": "r²SCAN", "program": "dft", "known_error": "In our tests on 21 metals, its reflectance near 633 nm missed the measured one by 4 percentage points in the median, but by 19 to 28 in copper, TiN and AuAl₂, and in an earlier test by 38 in VN."}, "notes": ["The spectrum is that of independent particles, without local fields or spin–orbit coupling. The free electrons' damping isn't calculated, but taken as 0.1 eV. The transitions between bands are smeared by 0.1 eV, and their lifetimes, which would smooth peaks and dips, are left out.", "A reflectance is a flat surface's at normal incidence, and the colour is that of its mirror reflection in daylight. They and ε are means over polarisations. The film is free-standing and has that mean ε, and the sunlight is AM1.5G. The sphere is far smaller than the wavelength, and a value for a range is a mean over photon energy.", "These are the figures of the magnetic order that is given, and can change much with that order. The plasma energy and colour can be far off if the moments are false. Its magnetic order, with its orbitals, has less symmetry than the structure, and so adds to any difference between polarisations. Domains, or warmth, would average that part out.", "The lowest plasmon is taken as the first energy at which ε₁ rises through zero with an ε₂ under 2, or under 5 if that zero is sharp. The strongest peak of energy loss can lie far higher. Over 8 eV ε₁ often grazes zero, so the plasmon can be many eV wide, and another zero could have counted. Its energy hasn't been tested against measurement.", "The remaining notes are on the crystal's structure and ground state.", "r²SCAN puts the magnetic metals Cr, Fe and Co too low in energy beside many of their compounds, so one that has been made can seem unstable, most of all where that element is among its competing phases.", "r²SCAN can give a metal moments that are too large, or that the real one lacks, and can choose the wrong order."], "values": {"unscreened_plasma_energy_of_free_electrons_eV": 3.58, "lowest_plasmon_eV": 16.3, "interband_onset_eV": null, "reflectance_percent": {"450 nm": 44, "550 nm": 45, "633 nm": 44, "650 nm": 44}, "permittivity_at_633_nm": {"ε1": 11, "ε2": 15}, "interband_ε2": {"0.5 eV": 34, "0.75 eV": 21, "1 eV": 18, "1.25 eV": 13, "1.5 eV": 13, "2 eV": 15, "3 eV": 14, "5 eV": 13}, "colour_CIELAB": {"L*": 73, "a*": -2, "b*": 0, "C*": 2}, "sunlight_absorbed_by_an_opaque_piece_percent": 53, "daylight_through_a_10_nm_film_percent": 26, "width_of_hyperbolic_range_eV": null, "absorption_of_a_small_sphere_in_water_um2_per_um3": {"400 to 700 nm": 11, "700 to 1350 nm": 6.1}, "mean_interband_ε2_from_800_to_2500_nm": 19}, "structure": {"cell": {"a": 6.166}, "sites": [["Hf", "4a", 0, 0, 0], ["Co", "4c", 0.25, 0.25, 0.25], ["Rh", "4d", 0.75, 0.75, 0.75], ["Al", "4b", 0.5, 0.5, 0.5]], "relaxed_in": "r²SCAN", "starting_structure": "a calculated one from the Open Quantum Materials Database"}, "ground_state": {"method": "r²SCAN", "program": "dft", "energy_above_hull_meV_per_atom": 1, "magnetic_order": "antiferromagnetic"}, "notes_on_the_results": {"notes": ["The free electrons' plasma energy is 3.58 eV (3.6 along a, 3.6 along b and 3.5 along c). The mean ε₁ first rises through zero at 0.89 eV, but with an ε₂ of 20 that is too damped to count as a plasmon. The lowest zero that is sharp, or has little loss, is the plasmon at 16.30 eV.", "Up to 8 eV, the mean ε₂ of the transitions between bands has local peaks of 19 at 2.4 eV and 15 at 4.7 eV. It is already over 1 at 0.3 eV, the lowest energy that is looked at, so no onset is given. A clear window, in which it stays under 1 just above the plasmon, is looked for only where the plasmon lies under 5 eV.", "The absorption of a small sphere of it in water has no strong, clear peak between 0.5 and 5 eV, but rises to 39 μm² per μm³ by 5 eV. The sphere's plasmon needs ε₁ near −3.5 and a small ε₂.", "From 0.97 eV to 1.04 eV, ε₁ is negative for one polarisation and positive for another. But to count as hyperbolic it has to be larger in size than ε₂ in both, and no such range is 0.05 eV wide. Within that stretch it comes nearest at 1.00 eV, where ε is −0.47 + 20i along a and 1.0 + 17i along c.", "The order of its spins splits polarisations that the structure makes alike, so its contrast between polarisations and any hyperbolic range may owe something to that order, and aren't given as values."]}, "run_times": {"this_property": ["r²SCAN single point with independent-particle optics (8 atoms, 720 k-points, 180-point k-mesh for the optics, 131 bands, k·p interpolation between the k-points, spin-polarised): 2.1 min on 4 vCPUs (AMD EPYC)."]}}